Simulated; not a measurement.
{"series": "Loss of Br from RuBrₙ as a radical, in the gas", "what_changes": "the number of ligands, n", "about": "These values are gathered from the members' own records, and the series may have further members that aren't given here. A pair of members is compared in the methods that have both. The methods disagree on it if two put it in opposite orders, each by more than any stated margin, and it's otherwise too close to tell if one is within that margin. Signs are counted likewise. A percentage is null where the mean size is within the margin. Agreement between methods doesn't show that they're right.", "quantities": [{"quantity": "the reaction's enthalpy at 298 K, in kJ/mol", "methods_and_checks": ["Single points, in Gaussian bases, on PBE0-D3(BJ) structures, with shared vibrational and spin–orbit terms. CCSD(T) is in a triple-zeta basis, with MP2's correction to quadruple zeta. A member may never have been made. The check that follows covers only the members that are marked as within it. On 30 measured transition metals' bond enthalpies (nearly all to F, Cl or methyl, and none of them to Zr or Hf), ωB97M-V is off by a mean of 18 kJ/mol (4.8%), and passes the marks that were set beforehand."], "members": [{"member": "RuBr4", "note": "The DFT code warned of RuBr3 in CCSD(T) (reference not lowest), so that method's value is less sure.", "ωB97M-V": 180.1, "PBE0-D3(BJ)": 197.3, "r²SCAN-D4": 214.1, "ωB97M(2)": 223.6, "CCSD(T)": 195.7}, {"member": "RuBr3", "note": "RuBr2 has a degenerate ground state, whose spin–orbit lowering (about 12 kJ/mol to first order) is treated only roughly, and may be missed in part or wholly. Every method shares that error. The DFT code warned of RuBr3 in CCSD(T) (reference not lowest), so that method's value is less sure.", "ωB97M-V": 175.1, "PBE0-D3(BJ)": 201.0, "r²SCAN-D4": 234.4, "ωB97M(2)": 202.5, "CCSD(T)": 193.1}, {"member": "RuBr2", "note": "ωB97M-V's reaction energy is 29 kJ/mol below CCSD(T)'s 361 (both electronic), so the main value is unsure. RuBr2 has a degenerate ground state, whose spin–orbit lowering (about 12 kJ/mol to first order) is treated only roughly, and may be missed in part or wholly. Every method shares that error. RuBr has a degenerate ground state, whose spin–orbit lowering (about 18 kJ/mol to first order) is treated only roughly, and may be missed in part or wholly. Every method shares that error. The DFT code warned of RuBr in CCSD(T) (reference not lowest), so that method's value is less sure.", "ωB97M-V": 312.9, "PBE0-D3(BJ)": 341.4, "r²SCAN-D4": 362.0, "ωB97M(2)": 337.9, "CCSD(T)": 342.4}, {"member": "RuBr", "note": "RuBr has a degenerate ground state, whose spin–orbit lowering (about 18 kJ/mol to first order) is treated only roughly, and may be missed in part or wholly. Every method shares that error. Ru has a degenerate ground state, whose spin–orbit lowering (about 17 kJ/mol to first order) is treated only roughly, and may be missed in part or wholly. Every method shares that error. The DFT code warned of RuBr in CCSD(T) (reference not lowest), so that method's value is less sure.", "ωB97M-V": 314.4, "PBE0-D3(BJ)": 300.6, "r²SCAN-D4": 307.2, "ωB97M(2)": 305.4, "CCSD(T)": 299.0}], "agreement": {"margin": 4.0, "all methods": {"on_each_member's_sign": {"agree": 4, "disagree": 0}, "on_each_pair's_order": {"agree": 4, "disagree": 1, "too_close_to_tell": 1}}, "PBE0-D3(BJ) against ωB97M-V": {"on_each_member's_sign": {"agree": 4, "disagree": 0}, "on_each_pair's_order": {"agree": 4, "disagree": 0, "too_close_to_tell": 2}, "mean_difference": 14.5, "mean_absolute_difference_as_percent_of_the_mean_size": 8.7, "mean_absolute_difference_in_changes_between_members_as_percent_of_their_mean_size": 24.6}, "r²SCAN-D4 against ωB97M-V": {"on_each_member's_sign": {"agree": 4, "disagree": 0}, "on_each_pair's_order": {"agree": 4, "disagree": 1, "too_close_to_tell": 1}, "mean_difference": 33.8, "mean_absolute_difference_as_percent_of_the_mean_size": 15.2, "mean_absolute_difference_in_changes_between_members_as_percent_of_their_mean_size": 39.0}, "ωB97M(2) against ωB97M-V": {"on_each_member's_sign": {"agree": 4, "disagree": 0}, "on_each_pair's_order": {"agree": 5, "disagree": 0, "too_close_to_tell": 1}, "mean_difference": 21.7, "mean_absolute_difference_as_percent_of_the_mean_size": 10.7, "mean_absolute_difference_in_changes_between_members_as_percent_of_their_mean_size": 29.0}, "CCSD(T) against ωB97M-V": {"on_each_member's_sign": {"agree": 4, "disagree": 0}, "on_each_pair's_order": {"agree": 4, "disagree": 0, "too_close_to_tell": 2}, "mean_difference": 11.9, "mean_absolute_difference_as_percent_of_the_mean_size": 8.0, "mean_absolute_difference_in_changes_between_members_as_percent_of_their_mean_size": 24.9}}}, {"quantity": "the length of the bond that breaks, in Å", "methods_and_checks": ["Relaxed in PBE0-D3(BJ), in the DFT code. On 33 measured gas-phase bond lengths, PBE0-D3(BJ) is off by a mean of 0.009 Å (0.5%), and passes the marks that were set beforehand."], "members": [{"member": "RuBr4", "PBE0-D3(BJ)": 2.306}, {"member": "RuBr3", "PBE0-D3(BJ)": 2.34}, {"member": "RuBr2", "PBE0-D3(BJ)": 2.371}, {"member": "RuBr", "PBE0-D3(BJ)": 2.391}]}]}